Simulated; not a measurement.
{"formula": "Ti2GeC", "space_group": "P6_3/mmc", "property": "relaxed structure and ground state", "method": {"name": "AM05", "program": "VASP 6.6.1", "in_general": "The crystal is relaxed with density functional theory in VASP, a plane-wave PAW code, using AM05, a GGA functional, with spin. DFT starts from a learned potential's guess (PET-MAD or PET-OMat) where that lies near the starting structure, and from the starting structure too where the guess goes far. A few collinear magnetic orders are tried wherever a moment survives, and the relaxation keeps the starting symmetry unless such an order lowers it. All this is at 0 K, for perfectly ordered crystals, without zero-point energy, spin–orbit coupling, a Hubbard U or long-range dispersion forces. VASP gives the energies, forces and stresses, and our own optimiser moves the atoms and the cell, with the stress corrected for the finite cutoff."}, "structure": {"cell": {"a": 3.048, "c": 12.881}, "sites": [["Ti", "4f", "1/3", "2/3", 0.5893], ["Ge", "2c", "1/3", "2/3", 0.25], ["C", "2a", 0, 0, 0]], "relaxed_in": "AM05", "starting_structure": "a calculated one from the Materials Project", "before_relaxation": {"space_group": "P6_3/mmc", "cell": {"a": 3.087, "c": 12.916}, "sites": [["Ti", "4f", "1/3", "2/3", 0.5893], ["Ge", "2c", "1/3", "2/3", 0.25], ["C", "2a", 0, 0, 0]]}}, "values": {"volume_Å3_per_atom": 12.95, "density_g_per_cm3": 5.78, "band_gap_eV": 0.0, "magnetic_order": "none"}, "notes_on_the_results": {"notes": ["Relaxed Ti₂GeC: space group P6_3/mmc, 8 atoms in the primitive cell, 12.95 Å³ per atom, 5.78 g/cm³", "Neighbours: Ti has 3 C at 2.10 Å, 3 Ge at 2.72 Å and 9 Ti (3 at 2.90 and 6 at 3.05 Å). Ge has 6 Ti at 2.72 Å and 6 Ge at 3.05 Å [anticuboctahedron]. C has 6 Ti at 2.10 Å [CTi₆ octahedron].", "Elemental C couldn't be calculated in AM05, so there is no formation energy.", "Magnetism: no moments. No lower state came from starting with parallel spins.", "Band gap (AM05): none, so it is a metal. The density of states at the Fermi level, averaged over about 0.1 eV, is 0.42 per eV per atom."]}, "run_times": {"this_calculation": ["VASP, AM05 single point, 4 runs (8 atoms): from 40 s (72 k-points, spin-polarised, light settings) to 51 s (507 k-points) on 16 vCPUs (AMD EPYC), summing to 3.0 min.", "The learned potential PET-OMat, finite-difference Hessian to precondition DFT's relaxation, 2 runs (8 atoms): 9 s each on 4 vCPUs (AMD EPYC).", "VASP, AM05 relaxation, 2 runs (8 atoms): 2.0 min (300 k-points, 4 steps) and 2.1 min (507 k-points, 3 steps) on 16 vCPUs (AMD EPYC).", "VASP, AM05 single point with band energies (8 atoms, 507 k-points, bands at 114 k-points): 2.2 min on 16 vCPUs (AMD EPYC).", "Together these used 2.5 vCPU-hours."]}}